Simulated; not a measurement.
{"formula": "HfRh", "space_group": "Pm-3m", "property": "sound speeds, the Debye temperature, and rough estimates of the thermal conductivity", "method": {"name": "Christoffel's equation for sound, starting from the crystal as relaxed in rVV10", "program": "VASP 6.6.1", "run_in": "rVV10", "by_quantity": ["Debye temperature, longitudinal speed of sound, transverse speed of sound: rVV10, from the elastic constants"], "in_general": "The elastic constants, from strained cells in the ground state's own method, give the speeds and the Debye temperature. Cahill's model gives the conductivity of a glass, and Slack's formula a rough one for the crystal, with no scattering calculated and the anharmonicity guessed from Poisson's ratio. In our test on 51 measured crystals, with r²SCAN's elastic constants, Slack's was typically off by a factor of 2.6, either way. The ground state's own program gives the stresses. Our own scripts fit the elastic constants to them, and apply the published formulas."}, "structure": {"cell": {"a": 3.291}, "sites": [["Hf", "1a", 0, 0, 0], ["Rh", "1b", 0.5, 0.5, 0.5]], "relaxed_in": "rVV10", "starting_structure": "a measured one from the Crystallography Open Database"}, "values": {"longitudinal_sound_speed_of_a_polycrystal_in_km/s": 4.01, "shear_sound_speed_of_a_polycrystal_in_km/s": 1.39, "Debye_mean_of_the_sound_speeds_in_km/s": 1.5, "highest_sound_speed_in_any_direction_in_km/s": 4.37, "lowest_sound_speed_in_any_direction_in_km/s": 0.73, "acoustic_impedance_of_a_polycrystal_in_MRayl": 52.6, "Debye_temperature_from_the_elastic_constants_in_K": 171, "least_lattice_thermal_conductivity_at_300_K_by_Cahill's_model_in_W/(m_K)": 0.52, "lattice_thermal_conductivity_at_300_K_by_Slack's_formula_in_W/(m_K)": null}, "notes_on_the_results": {"notes": ["Sound, from the elastic constants by VASP's rVV10: in a polycrystal 4.01 km/s lengthwise and 1.39 in shear, from a bulk modulus of 177 GPa, a shear modulus of 25.4 GPa and a density of 13.11 g/cm³. Its acoustic impedance is 52.6 MRayl.", "The three waves' speeds in km/s are 3.77, 2.06 and 2.06 along a. Over all directions they range from 0.73 to 4.37.", "Debye temperature: 171 K, from a mean speed of 1.50 km/s, which is over the single crystal's directions and weights the slowest waves most.", "Cahill's model gives 0.52 W/(m K) at 300 K for the conductivity that its lattice would have as a glass, which is roughly the least that it could have.", "In rVV10 it is a metal, whose electrons carry and scatter heat, so Slack's estimate is left out."]}, "run_times": {"this_calculation": ["The learned potential PET-OMat, finite-difference Hessian to precondition DFT's relaxation, 2 runs (2 atoms): 1 s each on 4 vCPUs (AMD EPYC).", "VASP, rVV10 relaxation in a fixed cell for the elastic constants, 2 runs (2 atoms, 25×25×25 k-mesh, 1 step): 2.8 to 4.3 min each on 16 vCPUs (AMD EPYC).", "Together these used 1.9 vCPU-hours."]}}